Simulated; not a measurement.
{"formula": "ZrBeSi", "space_group": "P6_3/mmc", "property": "orbital make-up of the electronic states", "method": {"name": "r²SCAN, with Löwdin's projections of the states", "program": "our DFT code", "known_error": "In our tests on 61 crystals, our DFT code and VASP agreed within 0.05 eV on a centre and 1 point on a share nine times in ten, but another choice of orbitals often changes a share by 10 to 60% of itself, and typically moves a centre by 0.1 eV, or by 0.3 for an early metal's d and 0.7 for a metal's p."}, "notes": ["Our DFT code projects the states on free atoms' orbitals, made orthogonal by Löwdin's method, and our own script averages over energy, so counts and shares are approximate.", "A shell's centre is the mean energy of the middle 80% of its filled states, over all its element's atoms, and its marks are the means around their 10% and 90% points. Its count includes its share of the bonds, so a formally empty shell has one too.", "Energies are from the Fermi level, and states are counted down to −17 eV. A shell may have gaps between its marks, so its centre is a mean and needn't be a level. Weight in a distant band can pull a mark far out, and the centre too.", "Densities of states are of both spins, and are converged to about 5%, except beside narrow peaks and in dips. Those at the Fermi level are averaged over about 0.1 eV, so beside a steep edge they take in its tail.", "The rest of the states lies in shells that aren't named, such as most elements' outer s, or in no orbital, as between the atoms. Most metals' empty p shells aren't projected on, so their neighbours' counts and shares take in part of that weight."], "values": {"filled_shells": {"Zr 4d": {"electrons_per_atom": 3.1, "centre_eV": -2.57, "lower_mark_eV": -6.6, "upper_mark_eV": -0.7}, "Si 3p": {"electrons_per_atom": 2.8, "centre_eV": -3.7, "lower_mark_eV": -5.9, "upper_mark_eV": -2.0}}, "states_at_the_fermi_level_per_eV_per_atom": 0.14, "mean_states_per_eV_per_atom_in_ranges_from_the_fermi_level": {"−1.5 to 0 eV": 0.32, "−0.3 to 0 eV": 0.15, "0 to 0.3 eV": 0.11, "0 to 1.5 eV": 0.25}, "shares_at_the_fermi_level_percent": {"Zr 4d": 71, "Si 3p": 10, "the rest": 19}, "states_at_the_fermi_level_per_eV_per_atom_of_its_element": {"Zr 4d": 0.29, "Si 3p": 0.041}}, "structure": {"cell": {"a": 3.729, "c": 7.238}, "sites": [["Zr", "2a", 0, 0, 0], ["Be", "2c", "1/3", "2/3", 0.25], ["Si", "2d", "1/3", "2/3", 0.75]], "relaxed_in": "r²SCAN", "starting_structure": "a calculated one from the Materials Project"}, "ground_state": {"method": "r²SCAN", "program": "our DFT code", "energy_above_hull_meV_per_atom": 0, "magnetic_order": "none"}, "notes_on_the_results": {"notes": ["Within 1.5 eV of the Fermi level the density of states, per eV and atom and averaged over about 0.1 eV, is highest (0.67) at the lower end of that range. Within 1.5 eV of the Fermi level it is lowest (0.100) at +0.05 eV."]}, "run_times": {"this_property": ["Our DFT code, r²SCAN single point with density of states (6 atoms, 605 k-points, 3,600-point k-mesh for the density of states): 16 s on 4 vCPUs (AMD EPYC)."]}}